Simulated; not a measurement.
{"formula": "CrGa4", "space_group": "Im-3m", "property": "Seebeck coefficient against doping and temperature", "of": {"carriers": "holes"}, "method": {"name": "Boltzmann equation at a constant relaxation time, on r²SCAN's bands with spin–orbit coupling", "program": "The DFT code and BoltzTraP2 26.3.1", "known_error": "In our tests on six undoped semimetals at 300 K, it had the wrong sign in four, and missed the measured coefficients by 9 to 177 μV/K. In later tests with the DFT code on ScAs and WSi₂, whose bands overlap by over 1 eV, it had the right signs, and missed their small coefficients by up to 7 μV/K. Our only test on a doped crystal whose bands overlap by over 0.1 eV in r²SCAN was Cu₃SbSe₄, which is really a semiconductor, and there it missed measured coefficients by up to 340 μV/K."}, "notes": ["BoltzTraP2 interpolated the bands from 632 k-points that symmetry leaves distinct, and misses further points near the edges by about 1 meV.", "Each mass is that of one parabolic band with as many holes and the same conductivity or Seebeck coefficient. Those are of the holes alone, and count the undoped crystal's own among them.", "While one sign of carrier conducts, the coefficient depends on how the relaxation time changes with energy, and not on its length. The second set of values has scattering in proportion to the density of states, which in doped crystals missed measurements by more, nearly always falling short, and sometimes had the wrong sign. Among undoped semimetals it had the measured sign in CoSi, NbP, NbAs, TaAs and ScAs, but on r²SCAN's bands not in Fe₂VAl.", "Doping only moves the Fermi level in the static crystal's bands, which is crude at 10²¹ per cm³. Phonon drag and polarons are left out, and whether the crystal can be so doped or so heated isn't calculated."], "caution": "Some of these results are doubtful; see the notes after them.", "values": {"net_doping_per_cm3": [1e+18, 1e+19, 1e+20, 1e+21], "seebeck_coefficient_microvolt_per_K": {"300 K": [19, 19, 22, 32], "600 K": [26, 27, 34, 61], "900 K": [23, 24, 34, 79]}, "seebeck_coefficient_with_scattering_by_density_of_states_microvolt_per_K": {"300 K": [-31, -30, -25, -6], "600 K": [-54, -54, -52, -27], "900 K": [-59, -59, -61, -54]}, "conductivity_over_relaxation_time_1e18_per_ohm_m_s": {"300 K": [44, 44, 47, 75], "600 K": [47, 47, 49, 75], "900 K": [53, 53, 54, 75]}, "undoped_seebeck_coefficient_microvolt_per_K": {"300 K": 19, "600 K": 26, "900 K": 23}, "undoped_seebeck_coefficient_with_scattering_by_density_of_states_microvolt_per_K": {"300 K": -31, "600 K": -54, "900 K": -59}, "undoped_conductivity_over_relaxation_time_1e18_per_ohm_m_s": {"300 K": 44, "600 K": 47, "900 K": 53}, "undoped_carriers_of_each_sign_per_cm3": {"300 K": 2.3e+20, "600 K": 2.7e+20, "900 K": 3.3e+20}, "fermi_level_below_the_valence_band_top_eV": {"300 K": [0.13, 0.13, 0.15, 0.28], "600 K": [0.11, 0.12, 0.13, 0.26], "900 K": [0.08, 0.09, 0.1, 0.23]}, "conductivity_mass_in_electron_masses": {"300 K": [0.34, 0.35, 0.37, 0.49], "600 K": [0.39, 0.39, 0.41, 0.51], "900 K": [0.47, 0.47, 0.48, 0.57]}, "seebeck_mass_in_electron_masses": {"300 K": [1.1, 1.1, 1.2, 1.7], "600 K": [1.3, 1.3, 1.3, 1.8], "900 K": [1.6, 1.6, 1.6, 2.0]}, "highest_power_factor_over_relaxation_time_1e10_W_per_m_K2_s": {"300 K": 7.4, "600 K": 28, "900 K": 47}, "doping_at_that_power_factor_per_cm3": {"300 K": 1e+21, "600 K": 1e+21, "900 K": 1e+21}, "seebeck_coefficient_at_that_power_factor_microvolt_per_K": {"300 K": 32, "600 K": 61, "900 K": 79}, "overlap_of_these_bands_eV": 0.45}, "structure": {"cell": {"a": 5.6}, "sites": [["Cr", "2a", 0, 0, 0], ["Ga", "8c", 0.25, 0.25, 0.25]], "relaxed_in": "r²SCAN", "starting_structure": "a calculated one from the Materials Project"}, "ground_state": {"method": "r²SCAN", "program": "dft", "energy_above_hull_meV_per_atom": 0, "magnetic_order": "none"}, "notes_on_the_results": {"notes": ["The undoped crystal's own electrons and holes change the coefficient by 10 μV/K or more up to 10²¹ per cm³ at 300 K, up to 10²¹ at 600 K and up to 10²¹ at 900 K, and the second set's often at heavier doping and lower temperature too. Those values hang on the overlap, and on giving electrons and holes the same relaxation time. HSE06 gives these bands no gap.", "The bands have an overlap of 0.45 eV, against an overlap of 0.48 eV without spin–orbit coupling. A narrow gap or an overlap can change much with the method, and these results with it.", "Within 0.3 eV of their top, the valence bands have maxima at a point near k = (0.19, 0, 0) (6 valleys). Here k is in the reciprocal axes of the conventional cell. Valleys with a barrier of under 15 meV between them count as one.", "If the real crystal has a gap, even HSE06 may leave it too narrow or closed, since the structure was relaxed without one, which can move the bonds that set it.", "The undoped values hang on the overlap, and the coefficient above all on the assumption that electrons and holes have the same relaxation time. At 300, 600 and 900 K the two sets disagree even in its sign, so the bands alone don't settle it.", "The highest power factor is sought among the dopings of 10¹⁷ to 10²¹ per cm³ that give the coefficient the carriers' own sign, and leave the Fermi level within 0.5 eV of the overlap. At 300, 600 and 900 K it is still rising at one of those limits. At 300, 600 and 900 K its coefficient is under 100 μV/K in size, so the carriers' own conduction of heat would leave a poor thermoelectric."]}, "run_times": {"this_property": ["r²SCAN+SOC single point with band energies (5 atoms, 9×9×9 k-mesh, bands at 29 k-points): 16 s on 4 vCPUs (AMD EPYC).", "r²SCAN+SOC single point with band energies, 3 runs (5 atoms, 9×9×9 k-mesh): from 10 s (bands at 121 k-points) to 14 s (bands at 259 k-points) on 16 vCPUs (AMD EPYC), summing to 37 s.", "BoltzTraP2, band interpolation and Boltzmann transport (5 atoms, 8 bands, 632 irreducible k-points): 27 s on 4 vCPUs (AMD EPYC).", "BoltzTraP2, band interpolation and search for valleys (5 atoms, 8 bands, 632 irreducible k-points): 23 s on 4 vCPUs (AMD EPYC).", "Together these used 14 vCPU-minutes."]}}